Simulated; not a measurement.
{"formula": "Rb2SrCr2O8", "space_group": "R-3m", "property": "surface energy and band edges", "of": {"face": "(1 0 -1 1)", "termination": "O (out of 3 O), with Cr at 1.64 Å, O at 1.99 Å, 2 O (out of 3 O) at 2.28 Å and Rb at 2.60 Å beneath it as cut"}, "method": {"name": "r²SCAN on a slab", "program": "dft"}, "notes": ["The cut isn't flat, but goes round some atoms.", "The cut breaks 23.3 Rb–O (2.98 to 3.04 Å) and 4.7 Sr–O (2.61 Å) bonds per nm², besides 4.7 Sr–O (3.31 Å) contacts, for the two new faces together.", "The slab is bare and stoichiometric. A learned potential (PET-OMat) chose its cut and starting positions, from which r²SCAN relaxed it, with its middle held.", "The remaining notes are on the crystal's structure and ground state.", "In a chromate or an alkali metal's vanadate, the gap in r²SCAN can be too wide, as four were by 15 to 23% in our tests."], "caution": "Some of these results are doubtful; see the notes after them.", "structure": {"cell": {"a": 5.718, "c": 21.949}, "sites": [["Rb", "6c", 0, 0, 0.1984], ["Sr", "3a", 0, 0, 0], ["Cr", "6c", 0, 0, 0.3974], ["O", "6c", 0, 0, 0.3235], ["O", "18h", 0.1572, 0.8428, 0.5782]], "relaxed_in": "r²SCAN", "starting_structure": "a calculated one from the Materials Cloud three-dimensional crystals database, as copied in the data set Massive Atomic Diversity", "slab": {"atoms": 65, "thickness_A": 24.2, "surface_cell": {"a": 5.72, "b": 8.03, "gamma": 110.9}}}, "values": {"surface_energy_J_per_m2": null, "ionisation_energy_eV": null, "electron_affinity_eV": null}, "ground_state": {"method": "r²SCAN", "program": "dft", "energy_above_hull_meV_per_atom": 0, "magnetic_order": "none"}, "notes_on_the_results": {"notes": ["More than 3.5 Å below the face, neighbouring atoms move 0.5 Å against each other as the slab relaxes, so it may no longer be a piece of this crystal. So its figures are unreliable, and none is given as a value."], "on_the_method": {"known_error": "None applies, since it gives no value."}}, "run_times": {"this_property": ["The learned potential PET-OMat, first guess at the structure, which DFT may not use (13 atoms): 11 s on 4 vCPUs (AMD EPYC).", "The learned potential PET-OMat, screening and relaxations of candidate slabs, 4 runs (at most 128 atoms): from 1.7 min (1 face) to 6.5 min (13 faces) on 16 vCPUs, summing to 15 min.", "r²SCAN relaxation in a fixed cell, 7 runs (cell with vacuum): from 21 s (39 atoms, 6 k-points, 6 steps) to 93 s (104 atoms, 6 k-points, 7 steps) on 16 vCPUs (AMD EPYC), summing to 5.3 min.", "r²SCAN single point, 8 runs (cell with vacuum): from 16 s (39 atoms, 12 k-points) to 72 s (104 atoms, 8 k-points) on 16 vCPUs (AMD EPYC), summing to 3.8 min.", "r²SCAN single point, 5 runs: from 13 s (13 atoms, 72 k-points) to 41 s (39 atoms, 6 k-points, cell with vacuum) on 4 vCPUs (AMD EPYC), summing to 1.8 min.", "r²SCAN single point with band energies, 3 runs (cell with vacuum): from 46 s (65 atoms, 16 k-points, bands at 26 k-points) to 1.9 min (104 atoms, 8 k-points, bands at 18 k-points) on 16 vCPUs (AMD EPYC), summing to 3.5 min.", "r²SCAN single point with band energies, 2 runs (13 atoms, bands at 1 k-point): 5 s (25 k-points) and 6 s (49 k-points) on 4 vCPUs (AMD EPYC).", "HSE06 single point with band energies (13 atoms, 25 k-points, bands at 2 k-points): 11 s on 16 vCPUs (AMD EPYC).", "HSE06 single point, 2 runs (cell with vacuum): 52 s (39 atoms, 6 k-points) and 79 s (65 atoms, 3 k-points) on 16 vCPUs (AMD EPYC).", "Together these used 8.2 vCPU-hours.", "These runs were for 4 cuts of its faces together."]}}